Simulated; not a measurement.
{"formula": "RbUBr4", "space_group": "C2/c", "property": "band gap", "method": {"name": "HSE06, without phonons or spin–orbit coupling", "program": "dft", "known_error": "We have no test on such magnets, and in our tests on four magnetic dioxides of actinides HSE06 missed the measured gap by 0.3 eV on average."}, "notes": ["HSE06's band edges were sought on its k-mesh, at points where the ground state's bands lie at or near their edges, and where its own levels pointed to a narrower gap. So a place that symmetry doesn't fix is usually taken from those bands, and is only rough.", "HSE06 with spin–orbit coupling isn't set up here for magnets.", "Spin–orbit coupling, which is left out, splits a partly filled f shell, and may change this gap markedly.", "Coordinates of k are in the reciprocal axes of the conventional cell.", "The remaining notes are on the crystal's structure and ground state.", "The ground state's moments on uranium are the spins alone, without the orbital moments that spin–orbit coupling brings. The real moments on uranium, and their order, may be quite different, or they may vanish.", "The ground state's two gaps alone don't show whether spin–orbit coupling has inverted the bands.", "r²SCAN+U can choose the wrong magnetic order, or give one to a crystal that really has none."], "caution": "The crystal's structure or ground state is in some doubt; see the notes after the results.", "structure": {"cell": {"a": 8.743, "b": 14.674, "c": 7.111, "beta": 103.76}, "sites": [["Rb", "4e", 0, 0.1413, 0.25], ["U", "4e", 0, 0.4987, 0.25], ["Br", "8f", 0.0927, 0.3415, 0.5299], ["Br", "8f", 0.2236, 0.0556, 0.9216]], "relaxed_in": "r²SCAN+U (U = 1 eV on uranium)", "starting_structure": "a calculated one from the Alexandria database"}, "values": {"band_gap_eV": 0.6, "gap_type": "direct", "valence_top_at": "near k = (0.6, 0, −0.01)", "conduction_bottom_at": "near k = (0.6, 0, −0.01)", "least_direct_gap_eV": 0.6, "band_gap_with_spin_orbit_eV": null, "sizes_of_the_largest_moments_within_atomic_spheres_μB": {"U": 2.67}}, "ground_state": {"method": "r²SCAN+U", "program": "dft", "energy_above_hull_meV_per_atom": 71, "band_gap_eV": 0.17, "band_gap_with_spin_orbit_eV": 0.37, "magnetic_order": "ferromagnetic", "kind_of_order_is_decided_in_this_method": false}, "notes_on_the_results": {"notes": ["Both edges belong to the majority spin.", "The conduction bands are as low at the zone-boundary point k = (0.5, 0.5, 0), to within 0.01 eV.", "The remaining notes are on the crystal's structure and ground state.", "The magnetic order is undecided, since the lowest states are too close to rank with confidence."]}, "run_times": {"this_property": ["HSE06 single point with band energies, 2 runs (12 atoms, 3×3×3 k-mesh, spin-polarised): 13 min (bands at 9 k-points) and 14 min (bands at 8 k-points) on 16 vCPUs (Intel Xeon).", "HSE06 single point with band energies (12 atoms, 3×3×3 k-mesh, bands at 8 k-points, spin-polarised): 12 min on 32 vCPUs (Intel Xeon).", "PBEsol+U single point, 3 runs (12 atoms, 6 k-points, spin-polarised): 17 s to 2.4 min each on 4 vCPUs (Intel Xeon), summing to 3.5 min.", "PBEsol+U search for the lowest filling of the orbitals (12 atoms, 6 k-points, spin-polarised, light settings): 2.2 min on 4 vCPUs (Intel Xeon).", "Together these used 14 vCPU-hours."]}}